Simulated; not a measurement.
{"formula": "YV2Al20", "space_group": "Fd-3m", "property": "electric field gradients and quadrupole couplings", "method": {"name": "r²SCAN", "program": "dft", "known_error": "In our tests on 74 crystals, 83 quadrupole couplings of various elements lay typically 10% from the measured ones, and within 25% four times in five, though small ones can be far off."}, "notes": ["The gradients are for atoms at rest. Vzz is the tensor's principal value of largest size. A coupling is the size of eQVzz/h, for the isotope's tabulated quadrupole moment Q (Stone, IAEA, INDC(NDS)-0833, 2021). A site's number counts its element's sites in the structure's order."], "caution": "Some of these results are doubtful; see the notes after them.", "structure": {"origin_choice": 2, "cell": {"a": 14.397}, "sites": [["Y", "8a", 0.125, 0.125, 0.125], ["V", "16d", 0.5, 0.5, 0.5], ["Al", "16c", 0, 0, 0], ["Al", "48f", 0.4868, 0.125, 0.125], ["Al", "96g", 0.0589, 0.0589, 0.3257]], "relaxed_in": "r²SCAN", "starting_structure": "a measured one from the Crystallography Open Database"}, "values": {"sites": {"Y": {"Vzz_1e21_V_per_m2": 0.0}, "V": {"Vzz_1e21_V_per_m2": -2.4, "asymmetry": 0.0, "isotope": "51V", "quadrupole_coupling_size_MHz": 3.02, "highest_NQR_line_MHz": 0.647}, "Al1": {"Vzz_1e21_V_per_m2": -1.16, "asymmetry": 0.0, "Vzz_axis": "along ⟨111⟩ (towards a neighbouring Y)", "isotope": "27Al", "quadrupole_coupling_size_MHz": 4.12, "highest_NQR_line_MHz": 1.24}, "Al2": {"Vzz_1e21_V_per_m2": -3.56, "asymmetry": 0.19, "Vzz_axis": "along ⟨110⟩ (towards a neighbouring V)", "isotope": "27Al", "quadrupole_coupling_size_MHz": 12.6, "highest_NQR_line_MHz": 3.75}, "Al3": {"Vzz_1e21_V_per_m2": 1.62, "asymmetry": 0.31, "Vzz_axis": "along ⟨110⟩", "isotope": "27Al", "quadrupole_coupling_size_MHz": 5.73, "highest_NQR_line_MHz": 1.69}}}, "ground_state": {"method": "r²SCAN", "program": "dft", "energy_above_hull_meV_per_atom": 0, "magnetic_order": "none"}, "notes_on_the_results": {"notes": ["By Löwdin's projections, Al1's p orbital along the axis of Vzz holds 0.70 electrons, and the two across it 0.61 each on average; Al2's p orbital along the axis of Vzz holds 0.83 electrons, and the two across it 0.67 each on average; Al3's p orbital along the axis of Vzz holds 0.68 electrons, and the two across it 0.74 each on average. These counts move charge from anions to cations, so they compare only between sites with like neighbours, and to about 0.03 electron. In our tests an imbalance of under 0.2 electron followed the gradient poorly.", "At V, a coarser mesh of k-points may change the gradient by up to a quarter, or by 0.04 × 10²¹ V/m² where it is small."]}, "run_times": {"this_property": ["r²SCAN single point with electric field gradients, 2 runs (46 atoms): 8 s (5×5×5 k-mesh) and 9 s (4×4×4 k-mesh) on 16 vCPUs (AMD EPYC).", "r²SCAN single point (46 atoms, 5×5×5 k-mesh): 14 s on 16 vCPUs (AMD EPYC).", "Together these used 8.3 vCPU-minutes."]}}